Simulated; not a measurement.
{"formula": "Cs2RbK3Br6", "space_group": "C2/m", "property": "electric field gradients and quadrupole couplings", "method": {"name": "r²SCAN+rVV10", "program": "dft", "known_error": "In our tests on 74 crystals, 83 quadrupole couplings of various elements lay typically 10% from the measured ones, and within 25% four times in five, though small ones can be far off."}, "notes": ["The gradients are for atoms at rest. Vzz is the tensor's principal value of largest size. A coupling is the size of eQVzz/h, for the isotope's tabulated quadrupole moment Q (Stone, IAEA, INDC(NDS)-0833, 2021). A site's number counts its element's sites in the structure's order.", "The remaining notes are on the crystal's structure and ground state.", "The gap of a halide in r²SCAN+rVV10 is typically 25 to 35% too narrow, by our tests."], "values": {"sites": {"Cs": {"Vzz_1e21_V_per_m2": -3.85, "asymmetry": 0.25, "isotope": "133Cs", "quadrupole_coupling_size_MHz": 0.319, "highest_NQR_line_MHz": 0.068}, "Rb": {"Vzz_1e21_V_per_m2": -1.65, "asymmetry": 0.48, "isotope": "87Rb", "quadrupole_coupling_size_MHz": 5.32, "highest_NQR_line_MHz": 2.76}, "K1": {"Vzz_1e21_V_per_m2": -0.68, "asymmetry": 0.54, "isotope": "39K", "quadrupole_coupling_size_MHz": 0.996, "highest_NQR_line_MHz": 0.522}, "K2": {"Vzz_1e21_V_per_m2": 0.5, "asymmetry": 0.73, "isotope": "39K", "quadrupole_coupling_size_MHz": 0.731, "highest_NQR_line_MHz": 0.397}, "Br1": {"Vzz_1e21_V_per_m2": -0.5, "asymmetry": 0.34, "Vzz_axis": "at 65° to its shortest bond (to K)", "isotope": "79Br", "quadrupole_coupling_size_MHz": 3.75, "highest_NQR_line_MHz": 1.91}, "Br2": {"Vzz_1e21_V_per_m2": 1.3, "asymmetry": 0.17, "Vzz_axis": "along its bonds to K and Rb", "isotope": "79Br", "quadrupole_coupling_size_MHz": 9.74, "highest_NQR_line_MHz": 4.89}, "Br3": {"Vzz_1e21_V_per_m2": -1.41, "asymmetry": 0.32, "Vzz_axis": "along its bonds to Cs and K", "isotope": "79Br", "quadrupole_coupling_size_MHz": 10.5, "highest_NQR_line_MHz": 5.34}}}, "structure": {"cell": {"a": 21.093, "b": 4.79, "c": 9.708, "beta": 104.15}, "sites": [["Cs", "4i", 0.3334, 0, 0.6654], ["Rb", "2a", 0, 0, 0], ["K", "2c", 0, 0, 0.5], ["K", "4i", 0.333, 0, 0.1633], ["Br", "4i", 0.1598, 0, 0.6019], ["Br", "4i", 0.1692, 0, 0.0672], ["Br", "4i", 0.4939, 0, 0.254]], "relaxed_in": "r²SCAN+rVV10", "starting_structure": "a calculated one from the Alexandria database"}, "ground_state": {"method": "r²SCAN+rVV10", "program": "dft", "energy_above_hull_meV_per_atom": 25, "magnetic_order": "none"}, "notes_on_the_results": {"notes": ["By Löwdin's projections, Br1's p orbital along the axis of Vzz holds 1.87 electrons, and the two across it 1.87 each on average; Br2's p orbital along the axis of Vzz holds 1.91 electrons, and the two across it 1.88 each on average; Br3's p orbital along the axis of Vzz holds 1.89 electrons, and the two across it 1.92 each on average. These counts move charge from anions to cations, so they compare only between sites with like neighbours, and to about 0.03 electron. In our tests an imbalance of under 0.2 electron followed the gradient poorly."]}, "run_times": {"this_property": ["r²SCAN+rVV10 single point with electric field gradients (12 atoms, 96 k-points): 14 s on 16 vCPUs (Intel Xeon).", "r²SCAN+rVV10 single point (12 atoms, 96 k-points): 14 s on 16 vCPUs (Intel Xeon).", "Together these used 7.5 vCPU-minutes."]}}